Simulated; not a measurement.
{"step": "Cu(CH3C(CH2)CH3)* → Cu* + CH3C(CH2)CH3*", "face": "θ-CuAl₂(001)", "about": "Part of a network of reactions for the thermal atomic layer deposition of CuAl2 on itself. The slab was cut from the crystal at rev-vdW-DF2's lattice (a = 6.044, c = 4.870 Å), and is 7.1 Å thick, with its lowest 55% of atoms held and Al outermost. In rev-vdW-DF2 it had the lowest surface energy of 29 endings of 9 low-index faces that aren't polar, each in its smallest cell, at chemical potentials midway between those of the film's equilibria with its two neighbouring solids. In rev-vdW-DF2's tests of this slab with Cl, CO and an adatom, a finer k-mesh than the energies' moved an energy of adsorption by up to 0.07 eV (5.8%), a wider cell (where the site was the same) by 0.02 eV (1.8%), and more held layers by 0.10 eV (8.0%), where the percentages are of those energies' mean size. The film is taken to be this form of the crystal, though it may grow in another, or be amorphous.", "method": "Plane-wave PAW DFT in our DFT code. rev-vdW-DF2 made the structures and vibrations, from starts that learned potentials proposed, and r²SCAN+rVV10, optB88-vdW and RPBE are single points on those structures. optB88-vdW is close kin to rev-vdW-DF2, so their agreement shows little, and RPBE has no dispersion, so it binds large fragments too weakly. A star marks what is adsorbed. Each fragment is alone in its cell on a clean face, where a film that grows is crowded and rough. Energies are electronic, with no zero-point energy unless they say so. The slab is Al64Cu24, with its lowest 48 atoms held, in a cell of 1.46 nm² by 25 Å, with a dipole correction. Its k-mesh is 3×3 for structures and 3×3 for energies, which are extrapolated from a Gaussian smearing of 0.2 eV. Each energy had a search for lower electronic states. rev-vdW-DF2's also tested for a magnet, and the other methods have spin only where it found one. Wavenumbers are with the slab held still, so by the reduced mass the stretch of a bond to one of its atoms is too low, by up to about half where that atom is much the lighter. Reactants and products are each at their lowest found, and apart, from runs that aren't among those timed here. Atoms count as bonded within 1.22 times the sum of their covalent radii plus 0.1 Å, and hollows of different stacking aren't told apart.", "search": "The learned potential PET-MAD began 32 scans, and refined the lowest, which it also tried at 24 other places. Another learned potential climbed from 32 copies of the lowest tops. DFT tried 3 of the lowest paths, and a lower one may exist. Moves between sites and conformers are taken to be faster than the step. One calculator jumped between all these structures, which is the likely cause of any warning on its trajectory's energy.", "known_errors": ["Against 15 barriers of small molecules on Ru, Rh, Ir and NiAl, derived from measurements (three are those of functionals that match molecular beams, one of them RPBE), the mean absolute error was 0.41 eV (46% of the mean size) in rev-vdW-DF2, 0.50 (55%) in r²SCAN+rVV10, 0.35 (39%) in optB88-vdW and 0.16 (18%) in RPBE. On average rev-vdW-DF2 put the 7 from the gas 0.56 eV (77%) too low, the 5 splittings on the surface 0.29 eV (31%) too low and the 3 recombinations 0.28 eV (22%) too high. In rev-vdW-DF2, 29 differences between them of over 0.2 eV (0.87 on average) were 58% off, and 86% had the right sign. So rev-vdW-DF2 missed our pass mark (0.2 eV and 25%, with differences under 50% off and 85% right in sign). RPBE met it. Trends between faces are barely tested. No measured case had a halogen, a precursor or a large ligand, or was on Mo or a silicide.", "In all 26 whole reactions that were checked against tabulated enthalpies (of metal halides, carbonyls and RuO₄), all four methods put the way from the gaseous precursor to the film too far uphill, by a mean 1.6 to 1.9 eV a molecule (47% to 57% of the mean size). Their spread doesn't show this error, and how it's shared among the steps is unknown.", "A random 162 steps were searched again on PET-MAD alone, about three times as hard and from another seed. In rev-vdW-DF2 its top was over 0.1 eV lower (about 14% of a typical barrier) in 24, and that much higher in 11. Only 10 of the lower ones were converged saddles that lead to the products, and those were at most 0.5 eV lower.", "As a test of the program alone, VASP made r²SCAN+rVV10 single points on the same structures for 1099 steps of smaller fragments without spin. Its barriers differed from our DFT code's by a mean 0.004 eV (0.6% of their mean size), and by at most 0.03."], "outcome": "The top is a saddle that was converged on DFT's forces, with a negative curvature along its mode. DFT relaxations from its two sides gave the structures before and after it. Those could stop at 0.05 eV/Å, so either may be a shelf and no true minimum. The saddle's mode hardly changes the reacting Cu–C distance, so it's mainly another motion, such as a turn, a slide or an approach to the slab.", "top_above_the_reactants_eV": {"r²SCAN+rVV10": 1.01, "optB88-vdW": 0.79, "RPBE": 0.96}, "reaction_energy_eV": {"rev-vdW-DF2": 0.04, "r²SCAN+rVV10": -0.09, "optB88-vdW": -0.06, "RPBE": 0.28, "range": "0.37 eV, 315% of their mean size (0.13 eV without RPBE)", "signs": "differ"}, "rates": {"about": "By transition-state theory, at kT/h over the highest in free energy of the top and the two sides, with no tunnelling, diffusion or count of equivalent paths. Where two fragments meet, a constant is per site, and is to be multiplied by both coverages. The adsorbate's atoms vibrate harmonically on a rigid slab, with imaginary modes and those under 50 cm⁻¹ raised to that, which understates the entropy of what is loosely bound.", "°C": [200, 300, 400], "forward": {"rev-vdW-DF2_zero_point_change_to_the_top_eV": -0.06, "rev-vdW-DF2_prefactor_over_the_top_at_300_°C_per_s": "6.1e+11", "log10_rate_constant_per_s": {"rev-vdW-DF2": [3.5, 5.0, 6.0], "r²SCAN+rVV10": [1.6, 3.4, 4.6], "optB88-vdW": [3.9, 5.3, 6.3], "RPBE": [2.2, 3.8, 5.0], "range": [2.3, 1.9, 1.7], "range_without_RPBE": [2.3, 1.9, 1.7]}}, "backward": {"rev-vdW-DF2_zero_point_change_to_the_top_eV": -0.02, "rev-vdW-DF2_prefactor_over_the_top_at_300_°C_per_s": "8.0e+12", "log10_rate_constant_per_s": {"rev-vdW-DF2": [4.6, 6.1, 7.1], "r²SCAN+rVV10": [1.3, 3.4, 4.8], "optB88-vdW": [4.0, 5.6, 6.7], "RPBE": [5.8, 7.1, 8.0], "range": [4.5, 3.7, 3.2], "range_without_RPBE": [3.3, 2.7, 2.3]}}}, "in_rev-vdW-DF2": {"apart": {"Cu(CH3C(CH2)CH3)*": "Cu to 4 Al and 1 Cu", "Cu*": "Cu to 4 Al and 2 Cu", "CH3C(CH2)CH3*": "C to 1 Al (×2)"}, "along_the_path": {"before": {"eV_against_the_top_on_the_structures_mesh": -0.32, "parting_Cu1–C2_Å": 1.98, "bonded": "Cu to 4 Al and 1 Cu; C to 1 Al"}, "top": {"eV_against_the_top_on_the_structures_mesh": 0.0, "parting_Cu1–C2_Å": 2.16, "bonded": "Cu to 4 Al and 1 Cu; C to 1 Al (×2)"}, "after": {"eV_against_the_top_on_the_structures_mesh": -0.36, "parting_Cu1–C2_Å": 3.47, "bonded": "Cu to 4 Al and 1 Cu; C to 1 Al (×2)"}}, "at_the_top": {"bonds_to_the_slab_Å": {"Cu1–Al(s)": [2.4, 2.54, 2.55, 2.57], "Cu1–Cu(s)": [2.4], "C2–Al(s)": [2.17], "C5–Al(s)": [2.2]}, "own_bonds_Å": {"Cu1–C2": 2.16, "C2–C5": 1.53, "C5–C6": 1.52, "C5–C10": 1.52}, "bader_charge_e": -1.66, "bader_charges_e": {"Cu1": -0.7, "C2": -0.5, "C5": -0.44, "C6": 0.02, "C10": 0.02}, "work_function_eV": {"clean": 4.06, "with_it": 3.94}, "d_band_centre_of_the_bonded_atoms_when_clean_eV": -3.8, "largest_move_of_a_slab_atom_Å": 0.59, "wavenumbers_cm-1": "47 60 85 109 151 168 173 202 249 262 296 363 380 472 609 713 901 925 968 976 1009 1049 1171 1214 1341 1355 1367 1411 1422 1427 1434 2872 2875 2919 2935 2936 2966 2970 3011", "structure_Å": "Cu1 0.00 0.00 1.32; C2 0.96 1.43 2.60; H3 0.09 1.32 3.26; H4 1.80 0.81 2.95; C5 1.38 2.90 2.50; C6 0.38 3.84 3.15; H7 0.64 4.90 3.01; H8 0.34 3.64 4.24; H9 -0.64 3.70 2.76; C10 2.80 3.13 2.99; H11 3.12 4.18 2.86; H12 2.87 2.89 4.07; H13 3.53 2.49 2.46; Cu(s) -0.11 -0.17 -1.08; Al(s) 1.00 2.03 0.52; Al(s) 1.87 -1.30 0.14; Al(s) -2.11 0.84 0.16; Al(s) -1.16 -2.05 0.32"}}, "doubts": ["Some of these results are doubtful; see the notes after them."], "notes_on_the_results": {"doubts": ["Cu* moves distant atoms of the slab by up to 0.63 Å, so its energy may include a change of the face itself.", "On a rigid slab the saddle has no imaginary mode, so its lowest one is left out of the rates."]}, "run_times": ["a search for a fragment's poses with the learned potential PET-MAD (101 atoms): 882 s on 16 vCPUs (Intel Xeon).", "a search for a step's saddles with the learned potential PET-MAD (101 atoms): 1,532 s on 16 vCPUs (AMD EPYC).", "rev-vdW-DF2 search for a saddle and its ends in our DFT code, with the learned potential PET-MAD choosing the steps, 2 runs (101 atoms): 764 to 1,213 s each on 32 vCPUs (AMD EPYC, Intel Xeon).", "rev-vdW-DF2 relaxation of a slab in our DFT code (88 atoms): 45 s on 16 vCPUs (AMD EPYC).", "rev-vdW-DF2 single point on a slab in our DFT code, with a search for lower electronic states, 3 runs (88 to 101 atoms): 29 to 272 s each on 16 vCPUs (AMD EPYC).", "r²SCAN+rVV10 single point on a slab in our DFT code, with a search for lower electronic states, 2 runs (88 to 101 atoms): 112 to 358 s each on 16 vCPUs (AMD EPYC, Intel Xeon).", "optB88-vdW single point on a slab in our DFT code, with a search for lower electronic states, 2 runs (88 to 101 atoms): 32 to 94 s each on 16 vCPUs (AMD EPYC).", "RPBE single point on a slab in our DFT code, with a search for lower electronic states, 2 runs (88 to 101 atoms): 34 to 35 s each on 16 vCPUs (AMD EPYC).", "searches for saddles and their ends with a learned potential, and not DFT (101 atoms): 24 s on one shared H100.", "rev-vdW-DF2 search for a saddle and its ends in our DFT code, with the learned potential PET-MAD choosing the steps (101 atoms): 559 s on 16 vCPUs (AMD EPYC).", "rev-vdW-DF2 force constants of an adsorbate by finite differences in our DFT code, 3 runs (101 atoms): 557 to 2,410 s each on 16 vCPUs (AMD EPYC, Intel Xeon)."]}